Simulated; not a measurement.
{"material": "amorphous Sn₀.₈Lu₀.₂O₁.₉ on 4H-SiC", "family": "amorphous insulators on GaN and silicon carbide", "design": {"channel": "4H-SiC", "host": "Sn", "guest": "Lu", "share": 0.2, "nitrogen": 0}, "what": "one periodic stack of amorphous Sn₀.₈Lu₀.₂O₁.₉ and 4H-SiC(0001), with two interfaces", "formula": "Lu6Sn24C120H24O69Si120", "method": "Quenched from the melt with the learned potential PET-MAD, and partly relaxed in r²SCAN with the channel's inner planes held. The barriers use this stack's line-up, HSE06 edges for the channel, and dielectric-dependent PBE0 edges for the vibrating glass. The channel is two mirrored halves, whose backs are capped with hydrogen and face each other across a gap.", "check_against_measurements": {"summary": "Barriers for holes were compared with 18 photoemission values from three groups, mostly of simple oxides on GaN. A change of insulator within one group's values was 0.63 eV off, against 1.03 eV for predicting no change, but among the metal oxides alone it was hardly better than predicting no change. Barriers for electrons failed the same check (1.6 eV off, no better than no change), and oxynitrides, the interface's own dipole and the other properties are unchecked.", "properties": {"barrier for holes": {"bar": "missed, with an error in a change of 0.63 eV, where 0.5 was allowed and predicting no change gives 1.03", "least_change_taken_as_resolved": "0.65 eV"}}, "failed": {"barrier for electrons": "an error in a change of 1.63 eV, against a bar of 0.50 and 1.60 for predicting no change"}}, "known_limit": "Against 12 measured cases on GaN and SiC, ten of this method's conduction edges were within about 0.8 eV, as often high as low. MgO's was about 3 eV too low, and that of an oxide of Al and Ti 1.5 eV too high. So a change in the barrier for electrons between insulators was no better than predicting none.", "caveats": ["By our own rule, a cell is partly crystallised if its cations' strongest Bragg peak is over half a perfect crystal's. Glassy ones have 0.15 to 0.4 of it, and some lie between.", "The hybrid's gaps of these glasses can miss those of real films by about 2 eV either way. Silica's is 9.9 eV against a measured 8.9 (Afanas'ev and Stesmans, 2000), and MgO's barriers on GaN are 2.3 eV for holes and 0.1 for electrons, against a measured 1.2 and 2.8 (Supardan and colleagues, 2019)."], "quench_ps": 13.8, "partly_crystallised": false, "strongest_bragg_peak_of_the_cations": 0.332, "barriers_ev": {"electrons": -2.073, "holes": 2.267}, "r2scan_gap_at_one_k_point_ev": 1.208, "largest_force_left_ev_angstrom": 0.072, "structure_from_learned_potential": {"lattice_angstrom": [[9.228, 5.328, 0.0], [-9.228, 5.328, 0.0], [0.0, 0.0, 43.877]], "sites_fractional": [["Si", 0.9969, 0.4988, 0.6229], ["Si", 0.1673, 0.833, 0.6249], ["Si", 0.0026, 0.0032, 0.6259], ["Si", 0.1701, 0.3354, 0.6223], ["Si", 0.329, 0.6635, 0.6255], ["Si", 0.334, 0.1632, 0.6227], ["Si", 0.4972, 0.4974, 0.6249], ["Si", 0.6672, 0.8345, 0.6253], ["Si", 0.5015, 0.9983, 0.6243], ["Si", 0.6659, 0.3333, 0.6249], ["Si", 0.8323, 0.6681, 0.6248], ["Si", 0.8368, 0.1653, 0.6264], ["C", 0.1645, 0.6658, 0.61], ["C", 0.3339, 0.9972, 0.6096], ["C", 0.1686, 0.1662, 0.6095], ["C", 0.3353, 0.5025, 0.6095], ["C", 0.4983, 0.8307, 0.6107], ["C", 0.5, 0.3321, 0.6099], ["C", 0.6649, 0.6661, 0.6109], ["C", 0.8344, 0.9997, 0.6105], ["C", 0.6694, 0.1673, 0.6114], ["C", 0.8304, 0.4996, 0.6099], ["C", 0.001, 0.8348, 0.6112], ["C", 0.9994, 0.3326, 0.6099], ["Si", 0.1665, 0.6667, 0.5672], ["Si", 0.3332, 0.9992, 0.567], ["Si", 0.1667, 0.1661, 0.567], ["Si", 0.3341, 0.501, 0.5671], ["Si", 0.4996, 0.8325, 0.5677], ["Si", 0.5001, 0.3333, 0.5672], ["Si", 0.6662, 0.6667, 0.5678], ["Si", 0.8335, 1.0, 0.5677], ["Si", 0.6675, 0.1669, 0.5679], ["Si", 0.8324, 0.4998, 0.5671], ["Si", 0.0001, 0.8338, 0.5678], ["Si", 0.9993, 0.3327, 0.5672], ["C", 0.1667, 0.5, 0.553], ["C", 0.3333, 0.8333, 0.553], ["C", 0.1667, 1.0, 0.553], ["C", 0.3333, 0.3333, 0.553], ["C", 0.5, 0.6667, 0.553], ["C", 0.5, 0.1667, 0.553], ["C", 0.6667, 0.5, 0.553], ["C", 0.8333, 0.8333, 0.553], ["C", 0.6667, 1.0, 0.553], ["C", 0.8333, 0.3333, 0.553], ["C", 0.0, 0.6667, 0.553], ["C", 0.0, 0.1667, 0.553], ["Si", 0.1667, 0.5, 0.5098], ["Si", 0.3333, 0.8333, 0.5098], ["Si", 0.1667, 1.0, 0.5098], ["Si", 0.3333, 0.3333, 0.5098], ["Si", 0.5, 0.6667, 0.5098], ["Si", 0.5, 0.1667, 0.5098], ["Si", 0.6667, 0.5, 0.5098], ["Si", 0.8333, 0.8333, 0.5098], ["Si", 0.6667, 1.0, 0.5098], ["Si", 0.8333, 0.3333, 0.5098], ["Si", 0.0, 0.6667, 0.5098], ["Si", 0.0, 0.1667, 0.5098], ["C", 0.1667, 0.6667, 0.4954], ["C", 0.3333, 0.0, 0.4954], ["C", 0.1667, 0.1667, 0.4954], ["C", 0.3333, 0.5, 0.4954], ["C", 0.5, 0.8333, 0.4954], ["C", 0.5, 0.3333, 0.4954], ["C", 0.6667, 0.6667, 0.4954], ["C", 0.8333, 0.0, 0.4954], ["C", 0.6667, 0.1667, 0.4954], ["C", 0.8333, 0.5, 0.4954], ["C", 0.0, 0.8333, 0.4954], ["C", 0.0, 0.3333, 0.4954], ["Si", 0.1667, 0.6667, 0.4524], ["Si", 0.3333, 0.0, 0.4524], ["Si", 0.1667, 0.1667, 0.4524], ["Si", 0.3333, 0.5, 0.4524], ["Si", 0.5, 0.8333, 0.4524], ["Si", 0.5, 0.3333, 0.4524], ["Si", 0.6667, 0.6667, 0.4524], ["Si", 0.8333, 0.0, 0.4524], ["Si", 0.6667, 0.1667, 0.4524], ["Si", 0.8333, 0.5, 0.4524], ["Si", 0.0, 0.8333, 0.4524], ["Si", 0.0, 0.3333, 0.4524], ["C", 1.0, 0.5, 0.4382], ["C", 0.1667, 0.8333, 0.4382], ["C", 0.0, 0.0, 0.4382], ["C", 0.1667, 0.3333, 0.4382], ["C", 0.3333, 0.6667, 0.4382], ["C", 0.3333, 0.1667, 0.4382], ["C", 0.5, 0.5, 0.4382], ["C", 0.6667, 0.8333, 0.4382], ["C", 0.5, 1.0, 0.4382], ["C", 0.6667, 0.3333, 0.4382], ["C", 0.8333, 0.6667, 0.4382], ["C", 0.8333, 0.1667, 0.4382], ["Si", 1.0, 0.5, 0.395], ["Si", 0.1667, 0.8333, 0.395], ["Si", 0.0, 0.0, 0.395], ["Si", 0.1667, 0.3333, 0.395], ["Si", 0.3333, 0.6667, 0.395], ["Si", 0.3333, 0.1667, 0.395], ["Si", 0.5, 0.5, 0.395], ["Si", 0.6667, 0.8333, 0.395], ["Si", 0.5, 1.0, 0.395], ["Si", 0.6667, 0.3333, 0.395], ["Si", 0.8333, 0.6667, 0.395], ["Si", 0.8333, 0.1667, 0.395], ["C", 0.1667, 0.6667, 0.3807], ["C", 0.3333, 0.0, 0.3807], ["C", 0.1667, 0.1667, 0.3807], ["C", 0.3333, 0.5, 0.3807], ["C", 0.5, 0.8333, 0.3807], ["C", 0.5, 0.3333, 0.3807], ["C", 0.6667, 0.6667, 0.3807], ["C", 0.8333, 0.0, 0.3807], ["C", 0.6667, 0.1667, 0.3807], ["C", 0.8333, 0.5, 0.3807], ["C", 0.0, 0.8333, 0.3807], ["C", 0.0, 0.3333, 0.3807], ["H", 0.1667, 0.6667, 0.3563], ["H", 0.3333, 0.0, 0.3563], ["H", 0.1667, 0.1667, 0.3563], ["H", 0.3333, 0.5, 0.3563], ["H", 0.5, 0.8333, 0.3563], ["H", 0.5, 0.3333, 0.3563], ["H", 0.6667, 0.6667, 0.3563], ["H", 0.8333, 0.0, 0.3563], ["H", 0.6667, 0.1667, 0.3563], ["H", 0.8333, 0.5, 0.3563], ["H", 0.0, 0.8333, 0.3563], ["H", 0.0, 0.3333, 0.3563], ["Si", 0.0009, 0.5032, 0.0009], ["Si", 0.1663, 0.838, 0.9998], ["Si", 0.9998, 0.0051, 0.001], ["Si", 0.1678, 0.3364, 0.9999], ["Si", 0.3345, 0.6705, 0.0004], ["Si", 0.3348, 0.1702, 0.9992], ["Si", 0.5006, 0.5061, 0.9987], ["Si", 0.6668, 0.8384, 0.0007], ["Si", 0.5007, 0.0035, 0.9988], ["Si", 0.6666, 0.3358, 0.9995], ["Si", 0.833, 0.6744, 0.0018], ["Si", 0.8374, 0.1721, 0.9987], ["C", 0.1669, 0.6705, 0.0142], ["C", 0.3344, 0.0029, 0.0139], ["C", 0.1687, 0.1713, 0.0145], ["C", 0.334, 0.5031, 0.014], ["C", 0.4995, 0.8376, 0.0145], ["C", 0.5017, 0.3387, 0.0136], ["C", 0.6652, 0.6703, 0.0148], ["C", 0.8328, 0.0052, 0.0147], ["C", 0.6678, 0.1694, 0.0131], ["C", 0.8334, 0.5041, 0.014], ["C", 0.0014, 0.8376, 0.015], ["C", 0.0019, 0.3371, 0.0144], ["Si", 0.1668, 0.6674, 0.0573], ["Si", 0.3336, 0.0005, 0.057], ["Si", 0.1673, 0.1677, 0.0572], ["Si", 0.3336, 0.5003, 0.0571], ["Si", 0.4999, 0.8344, 0.0572], ["Si", 0.5002, 0.3344, 0.0568], ["Si", 0.6659, 0.6669, 0.0575], ["Si", 0.8331, 0.0012, 0.0573], ["Si", 0.6666, 0.1667, 0.0567], ["Si", 0.8331, 0.5004, 0.0573], ["Si", 0.0006, 0.8341, 0.0576], ["Si", 0.0004, 0.3336, 0.0573], ["C", 0.1667, 0.5, 0.0716], ["C", 0.3333, 0.8333, 0.0716], ["C", 0.1667, 1.0, 0.0716], ["C", 0.3333, 0.3333, 0.0716], ["C", 0.5, 0.6667, 0.0716], ["C", 0.5, 0.1667, 0.0716], ["C", 0.6667, 0.5, 0.0716], ["C", 0.8333, 0.8333, 0.0716], ["C", 0.6667, 1.0, 0.0716], ["C", 0.8333, 0.3333, 0.0716], ["C", 0.0, 0.6667, 0.0716], ["C", 0.0, 0.1667, 0.0716], ["Si", 0.1667, 0.5, 0.1148], ["Si", 0.3333, 0.8333, 0.1148], ["Si", 0.1667, 1.0, 0.1148], ["Si", 0.3333, 0.3333, 0.1148], ["Si", 0.5, 0.6667, 0.1148], ["Si", 0.5, 0.1667, 0.1148], ["Si", 0.6667, 0.5, 0.1148], ["Si", 0.8333, 0.8333, 0.1148], ["Si", 0.6667, 1.0, 0.1148], ["Si", 0.8333, 0.3333, 0.1148], ["Si", 0.0, 0.6667, 0.1148], ["Si", 0.0, 0.1667, 0.1148], ["C", 0.1667, 0.6667, 0.1291], ["C", 0.3333, 0.0, 0.1291], ["C", 0.1667, 0.1667, 0.1291], ["C", 0.3333, 0.5, 0.1291], ["C", 0.5, 0.8333, 0.1291], ["C", 0.5, 0.3333, 0.1291], ["C", 0.6667, 0.6667, 0.1291], ["C", 0.8333, 0.0, 0.1291], ["C", 0.6667, 0.1667, 0.1291], ["C", 0.8333, 0.5, 0.1291], ["C", 0.0, 0.8333, 0.1291], ["C", 0.0, 0.3333, 0.1291], ["Si", 0.1667, 0.6667, 0.1722], ["Si", 0.3333, 0.0, 0.1722], ["Si", 0.1667, 0.1667, 0.1722], ["Si", 0.3333, 0.5, 0.1722], ["Si", 0.5, 0.8333, 0.1722], ["Si", 0.5, 0.3333, 0.1722], ["Si", 0.6667, 0.6667, 0.1722], ["Si", 0.8333, 0.0, 0.1722], ["Si", 0.6667, 0.1667, 0.1722], ["Si", 0.8333, 0.5, 0.1722], ["Si", 0.0, 0.8333, 0.1722], ["Si", 0.0, 0.3333, 0.1722], ["C", 1.0, 0.5, 0.1864], ["C", 0.1667, 0.8333, 0.1864], ["C", 0.0, 0.0, 0.1864], ["C", 0.1667, 0.3333, 0.1864], ["C", 0.3333, 0.6667, 0.1864], ["C", 0.3333, 0.1667, 0.1864], ["C", 0.5, 0.5, 0.1864], ["C", 0.6667, 0.8333, 0.1864], ["C", 0.5, 1.0, 0.1864], ["C", 0.6667, 0.3333, 0.1864], ["C", 0.8333, 0.6667, 0.1864], ["C", 0.8333, 0.1667, 0.1864], ["Si", 1.0, 0.5, 0.2295], ["Si", 0.1667, 0.8333, 0.2295], ["Si", 0.0, 0.0, 0.2295], ["Si", 0.1667, 0.3333, 0.2295], ["Si", 0.3333, 0.6667, 0.2295], ["Si", 0.3333, 0.1667, 0.2295], ["Si", 0.5, 0.5, 0.2295], ["Si", 0.6667, 0.8333, 0.2295], ["Si", 0.5, 1.0, 0.2295], ["Si", 0.6667, 0.3333, 0.2295], ["Si", 0.8333, 0.6667, 0.2295], ["Si", 0.8333, 0.1667, 0.2295], ["C", 0.1667, 0.6667, 0.2439], ["C", 0.3333, 0.0, 0.2439], ["C", 0.1667, 0.1667, 0.2439], ["C", 0.3333, 0.5, 0.2439], ["C", 0.5, 0.8333, 0.2439], ["C", 0.5, 0.3333, 0.2439], ["C", 0.6667, 0.6667, 0.2439], ["C", 0.8333, 0.0, 0.2439], ["C", 0.6667, 0.1667, 0.2439], ["C", 0.8333, 0.5, 0.2439], ["C", 0.0, 0.8333, 0.2439], ["C", 0.0, 0.3333, 0.2439], ["H", 0.1667, 0.6667, 0.2683], ["H", 0.3333, 0.0, 0.2683], ["H", 0.1667, 0.1667, 0.2683], ["H", 0.3333, 0.5, 0.2683], ["H", 0.5, 0.8333, 0.2683], ["H", 0.5, 0.3333, 0.2683], ["H", 0.6667, 0.6667, 0.2683], ["H", 0.8333, 0.0, 0.2683], ["H", 0.6667, 0.1667, 0.2683], ["H", 0.8333, 0.5, 0.2683], ["H", 0.0, 0.8333, 0.2683], ["H", 0.0, 0.3333, 0.2683], ["O", 0.9742, 0.6914, 0.915], ["O", 0.4959, 0.5149, 0.9609], ["O", 0.1347, 0.3424, 0.9009], ["O", 0.665, 0.8343, 0.6621], ["O", 0.4165, 0.148, 0.7182], ["O", 0.5072, 0.9991, 0.6614], ["O", 0.3336, 0.6703, 0.9633], ["O", 0.6698, 0.5439, 0.9149], ["O", 0.1063, 0.2181, 0.7686], ["Sn", 0.4426, 0.3213, 0.69], ["O", 0.5839, 0.662, 0.7902], ["O", 0.506, 0.721, 0.9015], ["O", 0.6279, 0.4639, 0.7135], ["O", 0.1814, 0.3435, 0.6587], ["Sn", 0.6638, 0.0843, 0.7634], ["Sn", 0.712, 0.9282, 0.8764], ["Sn", 0.1292, 0.1688, 0.8705], ["O", 0.9923, 0.4975, 0.9629], ["O", 0.1675, 0.341, 0.9619], ["O", 0.3453, 0.6087, 0.8251], ["O", 0.1631, 0.8373, 0.962], ["O", 0.3692, 0.944, 0.9057], ["O", 0.6623, 0.8392, 0.964], ["O", 0.4901, 0.8925, 0.7794], ["O", 0.6743, 0.3382, 0.9618], ["Sn", 0.5586, 0.1052, 0.919], ["O", 0.1865, 0.6276, 0.9069], ["O", 0.6022, 0.0176, 0.721], ["Sn", 0.1821, 0.9787, 0.811], ["O", 0.1845, 0.0251, 0.8545], ["O", 0.0147, 0.0215, 0.6626], ["O", 0.1808, 0.8346, 0.6624], ["O", 0.6512, 0.7651, 0.7259], ["O", 0.2063, 0.9681, 0.7622], ["Lu", 0.2813, 0.8152, 0.7621], ["O", 0.4138, 0.4102, 0.7585], ["O", 0.3418, 0.1765, 0.9627], ["O", 0.8329, 0.669, 0.6617], ["Sn", 0.8113, 0.5122, 0.6881], ["Sn", 0.7167, 0.941, 0.7003], ["O", 0.5314, 0.2614, 0.9019], ["Sn", 0.7941, 0.4073, 0.7808], ["O", 0.906, 0.0814, 0.7193], ["O", 0.7484, 0.5638, 0.7712], ["O", 0.285, 0.7988, 0.7139], ["O", 0.8762, 0.3984, 0.9098], ["Lu", 0.7873, 0.6748, 0.8178], ["O", 0.2057, 0.7984, 0.8095], ["O", 0.1691, 0.2847, 0.8322], ["O", 0.2399, 0.2422, 0.7104], ["Sn", 0.6035, 0.5904, 0.7476], ["O", 0.692, 0.7766, 0.8439], ["O", 0.1074, 0.4109, 0.71], ["O", 0.3957, 0.4102, 0.8827], ["O", 0.7704, 0.0247, 0.7921], ["Sn", 0.9729, 0.1313, 0.8092], ["O", 0.9751, 0.9336, 0.806], ["Sn", 0.9931, 0.5762, 0.8824], ["O", 0.9956, 0.0044, 0.965], ["O", 0.1765, 0.5777, 0.7667], ["Sn", 0.0027, 0.3351, 0.9348], ["O", 0.3108, 0.6545, 0.6624], ["O", 0.8272, 0.6802, 0.9641], ["O", 0.8377, 0.3019, 0.747], ["O", 0.8187, 0.5611, 0.8607], ["Sn", 0.6326, 0.6998, 0.9321], ["Lu", 0.3866, 0.4174, 0.8086], ["O", 0.9355, 0.568, 0.8064], ["Sn", 0.5999, 0.4357, 0.8748], ["O", 0.5624, 0.9313, 0.8486], ["Lu", 0.0158, 0.905, 0.9282], ["Sn", 0.1493, 0.6091, 0.6913], ["Sn", 0.2769, 0.1811, 0.7523], ["Sn", 0.0506, 0.3629, 0.7532], ["O", 0.9771, 0.5904, 0.7159], ["O", 0.5799, 0.4595, 0.8306], ["O", 0.4929, 0.9961, 0.9609], ["Sn", 0.3534, 0.9797, 0.6885], ["O", 0.7188, 0.0829, 0.9045], ["O", 0.8088, 0.8581, 0.9077], ["O", 0.8491, 0.1876, 0.9616], ["O", 0.3454, 0.151, 0.6604], ["O", 0.8511, 0.1618, 0.6636], ["Lu", 0.3101, 0.5609, 0.8776], ["Sn", 0.5551, 0.809, 0.8143], ["O", 0.6171, 0.2194, 0.7855], ["O", 0.9168, 0.0823, 0.856], ["Sn", 0.2951, 0.7924, 0.936], ["O", 0.0976, 0.5188, 0.8548], ["O", 0.9831, 0.5012, 0.6605], ["Sn", 0.0453, 0.1986, 0.6871], ["O", 0.6615, 0.3424, 0.663], ["O", 0.3202, 0.1889, 0.7977], ["Lu", 0.3273, 0.3111, 0.9308], ["O", 0.9837, 0.3438, 0.7987], ["Sn", 0.129, 0.5729, 0.8119], ["O", 0.1619, 0.1112, 0.9107], ["O", 0.487, 0.4826, 0.6619], ["Sn", 0.8203, 0.516, 0.9396]]}, "structure_after_r2scan": {"lattice_angstrom": [[9.228, 5.328, 0.0], [-9.228, 5.328, 0.0], [0.0, 0.0, 43.877]], "sites_fractional": [["Si", 0.9967, 0.4965, 0.6223], ["Si", 0.1654, 0.8304, 0.624], ["Si", 0.0018, 0.0009, 0.6255], ["Si", 0.1706, 0.3345, 0.622], ["Si", 0.3293, 0.6623, 0.625], ["Si", 0.3325, 0.1612, 0.622], ["Si", 0.4973, 0.4967, 0.6247], ["Si", 0.6667, 0.8327, 0.6255], ["Si", 0.5018, 0.9973, 0.6243], ["Si", 0.6647, 0.331, 0.6243], ["Si", 0.8325, 0.6669, 0.6246], ["Si", 0.8376, 0.1641, 0.6265], ["C", 0.1642, 0.6639, 0.6098], ["C", 0.3334, 0.9954, 0.6096], ["C", 0.1676, 0.1648, 0.6093], ["C", 0.3356, 0.5014, 0.6094], ["C", 0.4987, 0.8299, 0.6109], ["C", 0.499, 0.3306, 0.6099], ["C", 0.6651, 0.665, 0.611], ["C", 0.8336, 0.998, 0.6107], ["C", 0.6695, 0.1658, 0.6116], ["C", 0.8303, 0.498, 0.61], ["C", 0.0, 0.8332, 0.6109], ["C", 0.9997, 0.3311, 0.6099], ["Si", 0.1664, 0.6663, 0.567], ["Si", 0.3332, 0.9987, 0.5668], ["Si", 0.1665, 0.1659, 0.5668], ["Si", 0.3343, 0.5009, 0.5669], ["Si", 0.4997, 0.8324, 0.5676], ["Si", 0.4999, 0.3331, 0.567], ["Si", 0.6661, 0.6666, 0.5677], ["Si", 0.8333, 0.9996, 0.5677], ["Si", 0.6677, 0.1665, 0.5678], ["Si", 0.8324, 0.4996, 0.567], ["Si", 0.9998, 0.8336, 0.5675], ["Si", 0.9993, 0.3324, 0.5671], ["C", 0.1667, 0.5, 0.553], ["C", 0.3333, 0.8333, 0.553], ["C", 0.1667, 1.0, 0.553], ["C", 0.3333, 0.3333, 0.553], ["C", 0.5, 0.6667, 0.553], ["C", 0.5, 0.1667, 0.553], ["C", 0.6667, 0.5, 0.553], ["C", 0.8333, 0.8333, 0.553], ["C", 0.6667, 1.0, 0.553], ["C", 0.8333, 0.3333, 0.553], ["C", 0.0, 0.6667, 0.553], ["C", 0.0, 0.1667, 0.553], ["Si", 0.1667, 0.5, 0.5098], ["Si", 0.3333, 0.8333, 0.5098], ["Si", 0.1667, 1.0, 0.5098], ["Si", 0.3333, 0.3333, 0.5098], ["Si", 0.5, 0.6667, 0.5098], ["Si", 0.5, 0.1667, 0.5098], ["Si", 0.6667, 0.5, 0.5098], ["Si", 0.8333, 0.8333, 0.5098], ["Si", 0.6667, 1.0, 0.5098], ["Si", 0.8333, 0.3333, 0.5098], ["Si", 0.0, 0.6667, 0.5098], ["Si", 0.0, 0.1667, 0.5098], ["C", 0.1667, 0.6667, 0.4954], ["C", 0.3333, 0.0, 0.4954], ["C", 0.1667, 0.1667, 0.4954], ["C", 0.3333, 0.5, 0.4954], ["C", 0.5, 0.8333, 0.4954], ["C", 0.5, 0.3333, 0.4954], ["C", 0.6667, 0.6667, 0.4954], ["C", 0.8333, 0.0, 0.4954], ["C", 0.6667, 0.1667, 0.4954], ["C", 0.8333, 0.5, 0.4954], ["C", 0.0, 0.8333, 0.4954], ["C", 0.0, 0.3333, 0.4954], ["Si", 0.1667, 0.6667, 0.4524], ["Si", 0.3333, 0.0, 0.4524], ["Si", 0.1667, 0.1667, 0.4524], ["Si", 0.3333, 0.5, 0.4524], ["Si", 0.5, 0.8333, 0.4524], ["Si", 0.5, 0.3333, 0.4524], ["Si", 0.6667, 0.6667, 0.4524], ["Si", 0.8333, 0.0, 0.4524], ["Si", 0.6667, 0.1667, 0.4524], ["Si", 0.8333, 0.5, 0.4524], ["Si", 0.0, 0.8333, 0.4524], ["Si", 0.0, 0.3333, 0.4524], ["C", 1.0, 0.5, 0.4382], ["C", 0.1667, 0.8333, 0.4382], ["C", 0.0, 0.0, 0.4382], ["C", 0.1667, 0.3333, 0.4382], ["C", 0.3333, 0.6667, 0.4382], ["C", 0.3333, 0.1667, 0.4382], ["C", 0.5, 0.5, 0.4382], ["C", 0.6667, 0.8333, 0.4382], ["C", 0.5, 1.0, 0.4382], ["C", 0.6667, 0.3333, 0.4382], ["C", 0.8333, 0.6667, 0.4382], ["C", 0.8333, 0.1667, 0.4382], ["Si", 1.0, 0.5, 0.395], ["Si", 0.1667, 0.8333, 0.395], ["Si", 0.0, 0.0, 0.395], ["Si", 0.1667, 0.3333, 0.395], ["Si", 0.3333, 0.6667, 0.395], ["Si", 0.3333, 0.1667, 0.395], ["Si", 0.5, 0.5, 0.395], ["Si", 0.6667, 0.8333, 0.395], ["Si", 0.5, 1.0, 0.395], ["Si", 0.6667, 0.3333, 0.395], ["Si", 0.8333, 0.6667, 0.395], ["Si", 0.8333, 0.1667, 0.395], ["C", 0.1667, 0.6667, 0.3807], ["C", 0.3333, 0.0, 0.3807], ["C", 0.1667, 0.1667, 0.3807], ["C", 0.3333, 0.5, 0.3807], ["C", 0.5, 0.8333, 0.3807], ["C", 0.5, 0.3333, 0.3807], ["C", 0.6667, 0.6667, 0.3807], ["C", 0.8333, 0.0, 0.3807], ["C", 0.6667, 0.1667, 0.3807], ["C", 0.8333, 0.5, 0.3807], ["C", 0.0, 0.8333, 0.3807], ["C", 0.0, 0.3333, 0.3807], ["H", 0.1667, 0.6667, 0.3563], ["H", 0.3333, 0.0, 0.3563], ["H", 0.1667, 0.1667, 0.3563], ["H", 0.3333, 0.5, 0.3563], ["H", 0.5, 0.8333, 0.3563], ["H", 0.5, 0.3333, 0.3563], ["H", 0.6667, 0.6667, 0.3563], ["H", 0.8333, 0.0, 0.3563], ["H", 0.6667, 0.1667, 0.3563], ["H", 0.8333, 0.5, 0.3563], ["H", 0.0, 0.8333, 0.3563], ["H", 0.0, 0.3333, 0.3563], ["Si", 0.0002, 0.5016, 0.0018], ["Si", 0.1651, 0.8355, 0.0009], ["Si", 0.999, 0.0039, 0.0008], ["Si", 0.1673, 0.3348, 0.0011], ["Si", 0.3337, 0.6689, 0.0006], ["Si", 0.3336, 0.1655, 0.0007], ["Si", 0.4989, 0.5, 0.9995], ["Si", 0.6648, 0.8332, 0.9995], ["Si", 0.5011, 0.0019, 0.9985], ["Si", 0.6647, 0.3326, 0.0007], ["Si", 0.8323, 0.6705, 0.0014], ["Si", 0.8362, 0.1704, 0.9988], ["C", 0.1662, 0.6686, 0.0146], ["C", 0.3337, 0.9991, 0.0143], ["C", 0.1675, 0.1689, 0.0149], ["C", 0.3341, 0.5018, 0.0142], ["C", 0.5001, 0.8354, 0.014], ["C", 0.4998, 0.3347, 0.0145], ["C", 0.6649, 0.6667, 0.0143], ["C", 0.8308, 0.0017, 0.0139], ["C", 0.6676, 0.1672, 0.0136], ["C", 0.8331, 0.5023, 0.0144], ["C", 0.9993, 0.8355, 0.0147], ["C", 0.0011, 0.3355, 0.0146], ["Si", 0.1668, 0.6672, 0.0576], ["Si", 0.3336, 0.9996, 0.0572], ["Si", 0.1668, 0.1671, 0.0575], ["Si", 0.3338, 0.5001, 0.0573], ["Si", 0.5003, 0.8342, 0.057], ["Si", 0.4999, 0.3337, 0.0573], ["Si", 0.666, 0.6664, 0.0573], ["Si", 0.8323, 0.0004, 0.057], ["Si", 0.6666, 0.166, 0.0569], ["Si", 0.8331, 0.5004, 0.0576], ["Si", 0.9999, 0.8337, 0.0576], ["Si", 0.0, 0.3332, 0.0576], ["C", 0.1667, 0.5, 0.0716], ["C", 0.3333, 0.8333, 0.0716], ["C", 0.1667, 1.0, 0.0716], ["C", 0.3333, 0.3333, 0.0716], ["C", 0.5, 0.6667, 0.0716], ["C", 0.5, 0.1667, 0.0716], ["C", 0.6667, 0.5, 0.0716], ["C", 0.8333, 0.8333, 0.0716], ["C", 0.6667, 1.0, 0.0716], ["C", 0.8333, 0.3333, 0.0716], ["C", 0.0, 0.6667, 0.0716], ["C", 0.0, 0.1667, 0.0716], ["Si", 0.1667, 0.5, 0.1148], ["Si", 0.3333, 0.8333, 0.1148], ["Si", 0.1667, 1.0, 0.1148], ["Si", 0.3333, 0.3333, 0.1148], ["Si", 0.5, 0.6667, 0.1148], ["Si", 0.5, 0.1667, 0.1148], ["Si", 0.6667, 0.5, 0.1148], ["Si", 0.8333, 0.8333, 0.1148], ["Si", 0.6667, 1.0, 0.1148], ["Si", 0.8333, 0.3333, 0.1148], ["Si", 0.0, 0.6667, 0.1148], ["Si", 0.0, 0.1667, 0.1148], ["C", 0.1667, 0.6667, 0.1291], ["C", 0.3333, 0.0, 0.1291], ["C", 0.1667, 0.1667, 0.1291], ["C", 0.3333, 0.5, 0.1291], ["C", 0.5, 0.8333, 0.1291], ["C", 0.5, 0.3333, 0.1291], ["C", 0.6667, 0.6667, 0.1291], ["C", 0.8333, 0.0, 0.1291], ["C", 0.6667, 0.1667, 0.1291], ["C", 0.8333, 0.5, 0.1291], ["C", 0.0, 0.8333, 0.1291], ["C", 0.0, 0.3333, 0.1291], ["Si", 0.1667, 0.6667, 0.1722], ["Si", 0.3333, 0.0, 0.1722], ["Si", 0.1667, 0.1667, 0.1722], ["Si", 0.3333, 0.5, 0.1722], ["Si", 0.5, 0.8333, 0.1722], ["Si", 0.5, 0.3333, 0.1722], ["Si", 0.6667, 0.6667, 0.1722], ["Si", 0.8333, 0.0, 0.1722], ["Si", 0.6667, 0.1667, 0.1722], ["Si", 0.8333, 0.5, 0.1722], ["Si", 0.0, 0.8333, 0.1722], ["Si", 0.0, 0.3333, 0.1722], ["C", 1.0, 0.5, 0.1864], ["C", 0.1667, 0.8333, 0.1864], ["C", 0.0, 0.0, 0.1864], ["C", 0.1667, 0.3333, 0.1864], ["C", 0.3333, 0.6667, 0.1864], ["C", 0.3333, 0.1667, 0.1864], ["C", 0.5, 0.5, 0.1864], ["C", 0.6667, 0.8333, 0.1864], ["C", 0.5, 1.0, 0.1864], ["C", 0.6667, 0.3333, 0.1864], ["C", 0.8333, 0.6667, 0.1864], ["C", 0.8333, 0.1667, 0.1864], ["Si", 1.0, 0.5, 0.2295], ["Si", 0.1667, 0.8333, 0.2295], ["Si", 0.0, 0.0, 0.2295], ["Si", 0.1667, 0.3333, 0.2295], ["Si", 0.3333, 0.6667, 0.2295], ["Si", 0.3333, 0.1667, 0.2295], ["Si", 0.5, 0.5, 0.2295], ["Si", 0.6667, 0.8333, 0.2295], ["Si", 0.5, 1.0, 0.2295], ["Si", 0.6667, 0.3333, 0.2295], ["Si", 0.8333, 0.6667, 0.2295], ["Si", 0.8333, 0.1667, 0.2295], ["C", 0.1667, 0.6667, 0.2439], ["C", 0.3333, 0.0, 0.2439], ["C", 0.1667, 0.1667, 0.2439], ["C", 0.3333, 0.5, 0.2439], ["C", 0.5, 0.8333, 0.2439], ["C", 0.5, 0.3333, 0.2439], ["C", 0.6667, 0.6667, 0.2439], ["C", 0.8333, 0.0, 0.2439], ["C", 0.6667, 0.1667, 0.2439], ["C", 0.8333, 0.5, 0.2439], ["C", 0.0, 0.8333, 0.2439], ["C", 0.0, 0.3333, 0.2439], ["H", 0.1667, 0.6667, 0.2683], ["H", 0.3333, 0.0, 0.2683], ["H", 0.1667, 0.1667, 0.2683], ["H", 0.3333, 0.5, 0.2683], ["H", 0.5, 0.8333, 0.2683], ["H", 0.5, 0.3333, 0.2683], ["H", 0.6667, 0.6667, 0.2683], ["H", 0.8333, 0.0, 0.2683], ["H", 0.6667, 0.1667, 0.2683], ["H", 0.8333, 0.5, 0.2683], ["H", 0.0, 0.8333, 0.2683], ["H", 0.0, 0.3333, 0.2683], ["O", 0.9986, 0.6751, 0.9141], ["O", 0.4929, 0.4973, 0.9613], ["O", 0.1258, 0.3004, 0.9016], ["O", 0.6627, 0.8299, 0.6626], ["O", 0.4285, 0.1471, 0.7162], ["O", 0.5058, 0.9987, 0.6617], ["O", 0.3271, 0.6654, 0.9635], ["O", 0.6693, 0.5165, 0.9135], ["O", 0.1353, 0.2313, 0.7696], ["Sn", 0.454, 0.3206, 0.6881], ["O", 0.5917, 0.6421, 0.7909], ["O", 0.48, 0.6487, 0.9016], ["O", 0.6388, 0.4603, 0.7129], ["O", 0.1841, 0.3429, 0.6585], ["Sn", 0.6956, 0.0787, 0.7646], ["Sn", 0.7443, 0.9254, 0.8746], ["Sn", 0.1616, 0.1549, 0.8712], ["O", 0.9963, 0.5008, 0.9632], ["O", 0.1677, 0.337, 0.9629], ["O", 0.3566, 0.5983, 0.8252], ["O", 0.1501, 0.8271, 0.9628], ["O", 0.3474, 0.8705, 0.906], ["O", 0.6584, 0.8214, 0.9626], ["O", 0.5226, 0.885, 0.7808], ["O", 0.6694, 0.3363, 0.9635], ["Sn", 0.5358, 0.04, 0.9174], ["O", 0.1516, 0.5424, 0.9117], ["O", 0.6141, 0.0012, 0.724], ["Sn", 0.2139, 0.9823, 0.8087], ["O", 0.2315, 0.0313, 0.8521], ["O", 0.0139, 0.0163, 0.6625], ["O", 0.174, 0.8284, 0.6619], ["O", 0.6864, 0.7651, 0.7277], ["O", 0.2347, 0.9698, 0.7603], ["Lu", 0.3224, 0.8249, 0.7594], ["O", 0.4257, 0.4086, 0.7557], ["O", 0.3376, 0.1637, 0.9643], ["O", 0.8352, 0.6675, 0.6618], ["Sn", 0.8182, 0.5092, 0.6866], ["Sn", 0.7302, 0.9332, 0.7005], ["O", 0.5315, 0.2069, 0.8993], ["Sn", 0.8224, 0.3988, 0.7827], ["O", 0.9177, 0.0784, 0.7196], ["O", 0.7448, 0.5316, 0.7736], ["O", 0.2891, 0.7991, 0.7121], ["O", 0.8617, 0.3702, 0.9108], ["Lu", 0.7744, 0.631, 0.8201], ["O", 0.2392, 0.8048, 0.8066], ["O", 0.1885, 0.2852, 0.8341], ["O", 0.2464, 0.2369, 0.7093], ["Sn", 0.6214, 0.5819, 0.7475], ["O", 0.7197, 0.7737, 0.842], ["O", 0.1215, 0.4148, 0.7098], ["O", 0.3753, 0.3487, 0.8843], ["O", 0.8073, 0.0332, 0.7933], ["Sn", 0.0041, 0.1336, 0.81], ["O", 0.0159, 0.9515, 0.8045], ["Sn", 0.9755, 0.5336, 0.8816], ["O", 0.9987, 0.0066, 0.9645], ["O", 0.2065, 0.5865, 0.7661], ["Sn", 0.0102, 0.3321, 0.935], ["O", 0.3126, 0.653, 0.662], ["O", 0.8285, 0.6711, 0.9627], ["O", 0.8618, 0.298, 0.7477], ["O", 0.8003, 0.5046, 0.86], ["Sn", 0.6227, 0.672, 0.9322], ["Lu", 0.3928, 0.4106, 0.806], ["O", 0.9546, 0.5746, 0.8072], ["Sn", 0.582, 0.3839, 0.8767], ["O", 0.5821, 0.9179, 0.8497], ["Lu", 0.0052, 0.883, 0.9307], ["Sn", 0.1519, 0.6071, 0.6904], ["Sn", 0.2944, 0.1802, 0.7501], ["Sn", 0.0784, 0.3719, 0.7532], ["O", 0.9803, 0.5853, 0.7156], ["O", 0.5658, 0.4438, 0.8346], ["O", 0.4992, 0.9998, 0.9614], ["Sn", 0.3448, 0.9766, 0.6862], ["O", 0.7141, 0.0456, 0.9053], ["O", 0.8005, 0.8247, 0.907], ["O", 0.8529, 0.1893, 0.9616], ["O", 0.3425, 0.1481, 0.6599], ["O", 0.8555, 0.1618, 0.664], ["Lu", 0.2955, 0.5118, 0.8777], ["Sn", 0.5628, 0.7885, 0.8161], ["O", 0.6501, 0.2091, 0.7892], ["O", 0.9448, 0.0729, 0.8566], ["Sn", 0.2241, 0.7259, 0.9358], ["O", 0.1233, 0.545, 0.8549], ["O", 0.9838, 0.4963, 0.6603], ["Sn", 0.0503, 0.1958, 0.6863], ["O", 0.6585, 0.3395, 0.6627], ["O", 0.3468, 0.1923, 0.795], ["Lu", 0.3076, 0.2865, 0.934], ["O", 0.0114, 0.3609, 0.799], ["Sn", 0.1534, 0.5862, 0.8111], ["O", 0.1647, 0.0744, 0.911], ["O", 0.4894, 0.4835, 0.6619], ["Sn", 0.817, 0.4979, 0.9404]]}, "definitions": "The barrier for holes is the channel's valence edge less the insulator's, and that for electrons is the insulator's conduction edge less the channel's. By our own rule, the glass's valence edge passes over one filled level for every 20 anions, which in oxides usually puts it 0.2 to 0.7 eV under the highest, and with nitrogen can put it further. Its conduction edge passes over up to as many empty levels that are spread over fewer than ten atoms.", "run_times": ["r²SCAN and HSE06 on the channel's crystal (8 atoms): 8 s on 16 vCPUs (Intel Xeon).", "melt, quench and vibrations of the glass with PET-MAD, 6 runs (116 atoms): 1,547 to 3,059 s each on 4 vCPUs (AMD EPYC).", "r²SCAN relaxation of the glass in the DFT code, 6 runs (116 atoms): 256 to 1,118 s each on 16 vCPUs (AMD EPYC, Intel Xeon).", "levels of the glass in the DFT code, once with HSE06 and twice with dielectric-dependent PBE0, 6 runs (116 atoms): 497 to 1,240 s each on 16 vCPUs (AMD EPYC, Intel Xeon).", "melt and quench of the insulator on the channel with PET-MAD, 10 runs (267 atoms): 672 to 1,689 s each on 16 vCPUs (AMD EPYC, Intel Xeon).", "r²SCAN relaxation of the stack in the DFT code, 10 runs (363 atoms): 259 to 654 s each on 16 vCPUs (AMD EPYC, Intel Xeon)."]}